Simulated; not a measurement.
{"fragment": "SiCl2", "formula": "SiCl2", "face": "C54-TiSi₂(131)", "about": "Part of a network of reactions for the thermal atomic layer deposition of TiSi2 on itself. The slab was cut from the crystal at rev-vdW-DF2's lattice (a = 4.805, b = 8.267, c = 8.541 Å), and is 7.5 Å thick, with its lowest 50% of atoms held and Si and Ti outermost. In rev-vdW-DF2 its surface energy is 10% above that of the lowest face that was tried, (111), at chemical potentials midway between those of the film's equilibria with its two neighbouring solids. In rev-vdW-DF2's tests of this slab with Cl, CO and an adatom, a finer k-mesh than the energies' moved an energy of adsorption by up to 0.01 eV (0.8%), a wider cell (where the site was the same) by 0.008 eV (0.5%), and more held layers by 0.01 eV (0.7%), where the percentages are of those energies' mean size. By rev-vdW-DF2's static energies this ending would take up more Si even at the film's Si-poor limit, so a lone fragment here binds to a face that would probably be partly covered. The film is taken to be this form of the crystal, though it may grow in another, or be amorphous.", "method": "Plane-wave PAW DFT. rev-vdW-DF2 made the structures and vibrations, from starts that learned potentials proposed, and r²SCAN+rVV10, optB88-vdW and RPBE are single points on those structures. optB88-vdW is close kin to rev-vdW-DF2, so their agreement shows little, and RPBE has no dispersion, so it binds large fragments too weakly. A star marks what is adsorbed. Each fragment is alone in its cell on a clean face, where a film that grows is crowded and rough. Energies are electronic, with no zero-point energy unless they say so. The slab is Ti24Si48, with its lowest 36 atoms held, in a cell of 1.11 nm² by 22.5 Å, with a dipole correction. Its k-mesh is 2×2 shifted for structures and 3×3 shifted for energies, which are extrapolated from a Gaussian smearing of 0.2 eV. Each energy had a search for lower electronic states. rev-vdW-DF2's also tested for a magnet, and the other methods have spin only where it found one. Free molecules and solids were relaxed in rev-vdW-DF2 too, in cells and meshes of their own, and each method has one cutoff for them and the slab. Atoms count as bonded within 1.22 times the sum of their covalent radii plus 0.1 Å, and hollows of different stacking aren't told apart. Wavenumbers are with the slab held still, so by the reduced mass the stretch of a bond to one of its atoms is too low, by up to about half where that atom is much the lighter.", "search": "The learned potential PET-MAD relaxed 112 starts, which were made by docking it at random sites. It then tried 64 changes to the lowest. Another learned potential relaxed 144 more starts. DFT relaxed 2 of the proposed structures.", "known_errors": ["Against 9 binding energies of H, O and small molecules on Ru, Rh and Ir, derived from measurements, the mean absolute error was 0.33 eV (29% of the mean size) in rev-vdW-DF2, 0.49 (43%) in r²SCAN+rVV10, 0.33 (29%) in optB88-vdW and 0.29 (25%) in RPBE. In rev-vdW-DF2, all of them were too strong. RPBE's error is mostly that of NH₃ and two alkanes, which it binds too weakly or not at all. In rev-vdW-DF2, 7 differences between them of over 0.2 eV (0.61 on average) were 25% off, and 100% had the right sign. So rev-vdW-DF2 missed our pass mark (0.2 eV and 25%, with differences under 50% off and 85% right in sign). Trends between faces are barely tested. No measured case had a halogen, a precursor or a large ligand, or was on Mo or a compound.", "A random 75 early fragments were searched again, about three times as hard and from another seed. In rev-vdW-DF2 that found a state over 0.1 eV lower (3% of a mean formation energy) in 6 of them, by at most 0.8 eV. The larger ones among them had had about 50 to 65 starts on PET-MAD, where later ones have 112."], "first_starts_that_became_something_else_on_PET-MAD": {"SiCl* + Cl*": 27, "2 Cl* + Si*": 22}, "adsorption_energy_eV": {"reaction": "SiCl2(g) → SiCl2*", "rev-vdW-DF2": -3.43, "r²SCAN+rVV10": -3.86, "optB88-vdW": -3.34, "RPBE": -2.53, "range": "1.33 eV, 40% of their mean size (0.52 eV without RPBE)", "signs": "agree"}, "formation_energy_eV": {"reaction": "2 HCl(g) + SiH4(g) → SiCl2* + 3 H2(g)", "rev-vdW-DF2": -3.62, "r²SCAN+rVV10": -3.78, "optB88-vdW": -3.59, "RPBE": -2.61, "range": "1.17 eV, 34% of their mean size (0.19 eV without RPBE)", "signs": "agree"}, "desorption": {"about": "Whole, by detailed balance with an ideal gas, assuming that every collision sticks with no barrier, on 15 sites a nm². It may react sooner. The adsorbate's atoms vibrate harmonically on a rigid slab, with imaginary modes and those under 50 cm⁻¹ raised to that, which understates the entropy of what is loosely bound.", "°C": [200, 300, 400], "rev-vdW-DF2_zero_point_change_on_adsorbing_eV": 0.04, "free_energy_of_adsorption_at_10_Pa_eV": {"rev-vdW-DF2": [-2.09, -1.82, -1.56], "r²SCAN+rVV10": [-2.52, -2.26, -2.0], "optB88-vdW": [-2.0, -1.74, -1.48], "RPBE": [-1.19, -0.93, -0.67]}, "log10_rate_constant_per_s": {"rev-vdW-DF2": [-18.3, -12.2, -7.9], "r²SCAN+rVV10": [-23.0, -16.0, -11.1], "optB88-vdW": [-17.4, -11.4, -7.2], "RPBE": [-8.8, -4.3, -1.1], "range": [14.2, 11.7, 10.0], "range_without_RPBE": [5.6, 4.6, 3.9]}}, "in_rev-vdW-DF2": {"bonded": "Cl to 1 Ti (×2); Si to 3 Si and 2 Ti", "bonds_to_the_slab_Å": {"Cl1–Ti(s)": [2.57], "Si2–Si(s)": [2.33, 2.37, 2.52], "Si2–Ti(s)": [2.74, 2.79], "Cl3–Ti(s)": [2.47]}, "own_bonds_Å": {"Cl1–Si2": 2.26, "Si2–Cl3": 2.34}, "bader_charge_e": -0.78, "bader_charges_e": {"Cl1": -0.68, "Si2": 0.56, "Cl3": -0.67}, "work_function_eV": {"clean": 4.38, "with_it": 4.7}, "d_band_centre_of_the_bonded_atoms_when_clean_eV": 0.95, "largest_move_of_a_slab_atom_Å": 0.19, "wavenumbers_cm-1": "63 76 89 166 190 199 282 302 378", "structure_Å": "Cl1 0.00 0.00 2.45; Si2 0.84 1.52 1.01; Cl3 2.66 1.99 2.40; Ti(s) -0.30 -0.77 0.02; Si(s) 1.90 0.31 -0.73; Si(s) -1.08 1.57 -0.61; Si(s) 0.68 3.60 -0.03; Ti(s) 3.32 2.34 0.04"}, "doubts": ["Some of these results are doubtful; see the notes after them."], "notes_on_the_results": {"doubts": ["In DFT 1 of its 2 starts didn't stay whole, and the lowest of those became 2 Cl* + Si*, so this minimum may be a high and short-lived one, whose energy is no guide to how strongly the face binds it."]}, "run_times": ["a search for a fragment's poses with the learned potential PET-MAD (75 atoms): 389 s on 16 vCPUs (AMD EPYC).", "relaxations with a learned potential, and not DFT (75 atoms): 17 s on one shared H100.", "rev-vdW-DF2 relaxation of a slab, 3 runs (72 to 75 atoms): 31 to 253 s each on 16 vCPUs (AMD EPYC, Intel Xeon).", "rev-vdW-DF2 single point on a slab, with a search for lower electronic states, 3 runs (72 to 75 atoms): 17 to 303 s each on 16 vCPUs (AMD EPYC, Intel Xeon).", "r²SCAN+rVV10 single point on a slab, with a search for lower electronic states, 2 runs (72 to 75 atoms): 72 to 97 s each on 16 vCPUs (AMD EPYC).", "optB88-vdW single point on a slab, with a search for lower electronic states, 2 runs (72 to 75 atoms): 34 to 41 s each on 16 vCPUs (AMD EPYC, Intel Xeon).", "RPBE single point on a slab, with a search for lower electronic states, 2 runs (72 to 75 atoms): 33 to 38 s each on 16 vCPUs (AMD EPYC, Intel Xeon).", "rev-vdW-DF2 force constants of an adsorbate by finite differences in the DFT code (75 atoms): 462 s on 16 vCPUs (Intel Xeon)."]}